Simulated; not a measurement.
{"formula": "NaBaPuCl6", "space_group": "P-31c", "property": "magnetic ordering temperature, exchange couplings and magnons", "method": {"name": "r²SCAN+U (U = 1 eV on Pu) fit to collinear orders' energies, with a classical Monte Carlo", "program": "The DFT code and UppASD 6.0.2", "known_error": "Our tests had too few crystals with such spins to give its error."}, "notes": ["These values belong to the calculated collinear order, which may well not be the real one, and another order would have others.", "The couplings are from the energies of collinear orders, with the relaxed crystal held. 9 runs were made, in cells of up to 36 atoms. The k-meshes have 8 to 32 points. The order's distortion, which is averaged out of the structure, is left out of these runs too. It lowers the calculated order, so the model can understate that order's stability and its ordering temperature.", "The remaining notes are on the crystal's structure and ground state.", "With spin–orbit coupling a gap in r²SCAN+U is usually too narrow, so it needn't be nearer the real one than the gap without.", "r²SCAN+U can choose the wrong magnetic order, or give one to a crystal that really has none."], "caution": "Some of these results are doubtful; see the notes after them.", "structure": {"cell": {"a": 7.127, "c": 13.211}, "sites": [["Na", "2c", "1/3", "2/3", 0.25], ["Ba", "2b", 0, 0, 0], ["Pu", "2d", "2/3", "1/3", 0.25], ["Cl", "12i", 0.0059, 0.3587, 0.6339]], "relaxed_in": "r²SCAN+U (U = 1 eV on Pu)", "starting_structure": "a calculated one from the Alexandria database"}, "values": {"curie_temperature_K": null}, "ground_state": {"method": "r²SCAN+U", "program": "dft", "energy_above_hull_meV_per_atom": 41, "magnetic_order": "ferromagnetic", "kind_of_order_is_decided_in_this_method": false}, "notes_on_the_results": {"notes": ["The fit is too poor for any of the figures below to be given as a value. Such a misfit comes from couplings of more than two spins, from orbitals that are filled differently in different orders, or from longer couplings than could be fitted.", "They are fitted to E = −Σ J e·e over pairs of unit vectors, so a positive J favours parallel spins. There are 2 couplings, out to 7.8 Å, which take in those of longer bonds. The fit misses the energies by 0.00 meV per spin, where those energies span 0.02 meV per spin. The spins are Pu 5.0 μB, by the orders' net moments. Spin–orbit coupling is left out, and the functional describes the f moments of Pu badly, so what follows may be far from the truth.", "No coupling reaches 0.01 meV, so its spins are as good as free, and there are no values.", "The remaining notes are on the crystal's structure and ground state.", "The ground state's moments on plutonium are the spins alone, without the orbital moments that spin–orbit coupling brings. The real moments on plutonium, and their order, may be quite different, or they may vanish.", "The magnetic order is undecided, since the lowest states are too close to rank with confidence. The spins lie 7.1 Å or more apart and hardly couple, so they would be paramagnetic at all but the lowest temperatures.", "An order of the f orbitals strains the crystal by up to 0.5% and shifts atoms by up to 0.01 Å, which is averaged out in the structure that is given."]}, "run_times": {"this_property": ["r²SCAN+U single point, 2 runs (18 atoms, 32 k-points, spin-polarised): 5.0 to 6.8 min each on 4 vCPUs (Intel Xeon).", "r²SCAN+U single point, 7 runs (36 atoms, spin-polarised): from 73 s (8 k-points) to 3.1 min (16 k-points) on 16 vCPUs (Intel Xeon), summing to 13 min.", "Together these used 4.3 vCPU-hours."]}}